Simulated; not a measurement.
{"molecule": "GeH2(iPr)", "what": "The cross section and rate for the ionisation of dihydrido(isopropyl)germanium by electrons, with its polarisability, in the gas", "formula": "C3H9Ge", "ligands": {"iPr": "isopropyl"}, "about": "Each species is calculated as one molecule in vacuum, in its lowest form found. Molecules are chosen to fill series, and some have never been made.", "series": ["The ions of MH2(iPr), in the gas", "The ions of GeH2X, in the gas"], "method": {"structure": "The lowest form found of the neutral, a doublet, from starts that the learned potential OrbMol-v2 proposed. It was relaxed in ωB97X-D3(BJ), in PySCF.", "cross_section": "The binary-encounter-Bethe (BEB) model of Kim and Rudd (Phys. Rev. A 50, 3954), a formula with no fitted constant, on the binding and kinetic energies of Hartree–Fock orbitals from PySCF 2.15.1. Those are in def2-TZVP. The level with the largest share (96%) of the orbital that ωB97X-D3(BJ)'s ion lacks is moved to ωB97M-V's vertical ionisation energy, as is any that lies above that, and the others keep Hartree–Fock's energies, which are often too deep. The rates depend strongly on those levels, so they're rougher than the peak. It's the total over all the ions that a collision gives, but leaves out excitation followed by autoionisation. Orbitals of like energies are listed together. Atoms beyond Ne have that basis uncontracted, and SBKJC core potentials, after Huo and Kim (Chem. Phys. Lett. 319, 576). Ionisation from those cores is left out.", "on_G₀W₀'s_levels": "The same sum, on ωB97X-D3(BJ)'s orbitals in that basis, with their binding energies from PySCF's G₀W₀ (density-fitted, by analytic continuation), and with no level moved. Each estimates a band of the photoelectron spectrum, without spin–orbit coupling, though beyond about 20 eV a real band often breaks up into satellites. Levels that DFT puts deeper than 40 eV only keep DFT's energies, and are marked so. A level's make-up is Löwdin's, in the free atoms' orbitals. Each spin has levels of its own, which only roughly stand for the ion's multiplets.", "dipole_and_polarisability": "ωB97M-V without its VV10 term, in PySCF, with all electrons in x2c-TZVPPall and diffuse functions. The polarisability is the electronic part alone, from the dipole in small static fields."}, "checks_against_measurements": ["On 13 measured peak cross sections of main-group molecules (etchants, CO2 and halides of Si, Ga, Ge and Sn), BEB on Hartree–Fock's levels is off by a mean of 1.54 Å² (20.6%), and it misses the limits that were set beforehand (20% in values, 50% in their differences, and 85% of those with the right sign). Its mean signed error is -9.8%, and its largest is 3.71 Å². Its differences between related molecules are 38% off, and 10 of the 11 that are clearly not zero have the right sign. On those 13, BEB on G₀W₀'s levels is off by 22.7%, and misses the limits too. On 7 more (alcohols, oxides of nitrogen and C2H2), which are too few to judge, the two are off by 12.5% and 20.6%, or 16.1% and 19.5% with a rough value for SiMe4.", "The rates, and the cross sections away from the peak, aren't checked.", "On 240 measured photoelectron bands up to 20 eV, of 50 small closed-shell molecules with no metal (matched in order), G₀W₀ is off by a mean of 0.24 eV (1.6%) and at most 1.0 eV, which passes the limit of 3% that was set beforehand. On 58 measured first bands of closed shells, many with heavy atoms, G₀W₀ is off by a mean of 0.15 eV (1.3%) and at most 0.5 eV, which passes the limit of 3% that was set beforehand. Radicals' aren't checked.", "On 16 measured polarisabilities (of hydrides, halides, three metallocenes and OsO4), ωB97M-V is off by a mean of 0.31 Å³ (3.6%), which passes the limit of 6% that was set beforehand, as do its trends. It had no case like this one, so this counts as unchecked."], "vertical_ionisation_energy_eV": {"ωB97M-V": 7.86, "PBE0-D3(BJ)": 7.91, "r²SCAN-D4": 8.01, "B2GP-PLYP-D3(BJ)": 7.87, "CCSD(T)": 7.93}, "Hartree–Fock_orbitals_[binding_eV,kinetic_eV,electrons]": [[8.5, 14.2, 1, "moved to the ionisation energy"], [10.7, 25.5, 1], [11.1, 24.8, 1], [12.2, 15.6, 1], [12.5, 16.3, 1], [13.2, 31.0, 4], [14.6, 26.7, 2], [15.3, 27.1, 2], [15.8, 22.4, 2], [16.8, 24.6, 2], [18.2, 15.6, 1], [19.2, 16.1, 1], [21.9, 29.4, 2], [25.4, 34.8, 2], [28.8, 33.9, 2], [305.5, 435.9, 6]], "BEB_cross_section_Å²": {"8 eV": 0.0255, "10 eV": 0.4, "12 eV": 0.868, "15 eV": 2.17, "20 eV": 5.03, "30 eV": 9.1, "50 eV": 12.1, "70 eV": 12.5, "100 eV": 11.9, "200 eV": 9.13, "500 eV": 5.21, "1000 eV": 3.12}, "its_peak": {"eV": 67, "Å²": 12.5}, "BEB_rate_coefficient_for_Maxwellian_electrons_m³_per_s": {"kT = 2 eV": {"value": 5.3e-16, "with_the_methods'_highest_and_lowest_ionisation_energies": [4.9e-16, 5.3e-16]}, "kT = 3 eV": {"value": 3.4e-15, "with_the_methods'_highest_and_lowest_ionisation_energies": [3.2e-15, 3.4e-15]}, "kT = 5 eV": {"value": 1.9e-14, "with_the_methods'_highest_and_lowest_ionisation_energies": [1.9e-14, 1.9e-14]}, "kT = 10 eV": {"value": 9.3e-14, "with_the_methods'_highest_and_lowest_ionisation_energies": [9.2e-14, 9.3e-14]}}, "on_G₀W₀'s_levels": {"G₀W₀_levels_[binding_eV,kinetic_eV,electrons,make-up]": [[8.1, 14.3, 1, "74% Ge 4p"], [10.3, 26.0, 1, "46% C 2p, 27% H 1s"], [10.6, 25.7, 1, "44% C 2p, 29% H 1s"], [11.7, 16.4, 1, "56% H 1s, 35% Ge 4p"], [12.0, 17.3, 1, "54% H 1s, 33% Ge 4p"], [12.5, 31.4, 4, "63% C 2p, 34% H 1s"], [13.9, 27.2, 2, "59% C 2p, 38% H 1s"], [14.4, 27.6, 2, "67% C 2p, 27% H 1s"], [14.9, 23.0, 2, "52% C 2p, 34% H 1s"], [15.7, 25.1, 2, "66% C 2p, 26% H 1s"], [16.9, 17.1, 1, "32% Ge 4s, 32% H 1s"], [17.5, 18.5, 1, "33% Ge 4s, 31% H 1s"], [19.6, 28.2, 2, "30% H 1s, 28% C 2s"], [22.5, 35.8, 2, "49% C 2s, 34% H 1s"], [25.0, 34.5, 2, "63% C 2s, 23% H 1s"], [279.6, 435.5, 6, "99% C 1s", "DFT's"]], "BEB_cross_section_Å²": {"10 eV": 0.33, "12 eV": 0.876, "15 eV": 2.5, "20 eV": 5.78, "30 eV": 10.2, "50 eV": 13.3, "70 eV": 13.7, "100 eV": 12.9, "200 eV": 9.85, "500 eV": 5.59, "1000 eV": 3.34}, "its_peak": {"eV": 65, "Å²": 13.7}, "BEB_rate_coefficient_for_Maxwellian_electrons_m³_per_s": {"kT = 2 eV": 5.3e-16, "kT = 3 eV": 3.7e-15, "kT = 5 eV": 2.2e-14, "kT = 10 eV": 1e-13}, "agreement": "Its first level, at 8.09 eV, is 3% above ωB97M-V's vertical ionisation energy. Its peak is 9% above that on Hartree–Fock's levels, and its rate at kT = 3 eV is 8% above theirs."}, "in_ωB97M-V": {"dipole_moment_D": 0.99, "mean_polarisability_Å³": 11.2}, "atoms_in_ωB97X-D3(BJ)_Å": "Ge 0.000 0.000 0.000; H 0.153 0.935 1.225; H -0.744 -1.288 0.431; C -0.262 2.212 -1.856; C -0.959 0.909 -1.461; C -1.164 -0.026 -2.655; H -0.842 2.752 -2.625; H 0.739 2.016 -2.275; H -0.137 2.888 -0.995; H -1.946 1.150 -1.024; H -0.199 -0.312 -3.105; H -1.764 0.464 -3.441; H -1.685 -0.953 -2.366", "run_times": ["ωB97X-D3(BJ) relaxations of a neutral species, with its vibrations, and its single points in four functionals and with spin–orbit coupling, and its ions at that structure, its Hartree–Fock orbitals and its dipole in small fields, in PySCF (13 atoms): 527 s on 4 vCPUs (AMD EPYC).", "ωB97X-D3(BJ) single points of a neutral and its cation, with the neutral's Hartree–Fock orbitals and G0W0 levels, in PySCF (13 atoms): 89 s on 4 vCPUs (Intel Xeon)."]}